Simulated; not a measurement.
{"material": "amorphous SiO₂/largely crystalline HfO₂ with an oxide layer of 75% Gd and 25% Ca", "family": "dipole layers between amorphous silica and largely crystalline hafnia", "design": {"dopant": "Gd", "codopant": "Ca", "share": 25}, "added_cations_1e14_per_cm2": {"Ca": 1.81, "Gd": 5.44}, "method": "Learned potentials made this structure. NEP89 quenched the two films, and PET-MAD relaxed them, and then, with every mass set to 25 u, melted the middle of the stack at 5000 K, held it at 3200 K for 4.5 ps, cooled it to 1400 K in 9 ps and then to 100 K, and relaxed it. r²SCAN in VASP at 420 eV (PAW, Γ point, dipole correction) then relaxed it for up to 12 steps, towards 0.12 eV/Å. Atoms tagged 0 stayed where the potentials put them, and those tagged 2 moved as one body. A threshold shift is the vacuum step of a blank, which is the same stack with a layer of HfO₂, less this stack's. The learned potential is poor for open 4f shells, so it melted Y in place of Gd, and only the DFT relaxation tells the two apart. There Gd is trivalent, with its 4f electrons held in the core, so their levels are left out of the gap. Our DFT code has no PAW file of Eu, Gd or Yb with 4f in the core, so VASP calculated these cells. The undoped ones are our DFT code's.", "check_against_measurements": "This method missed its check: for six elements, differences between mean shifts were 0.32 V off, where 0.25 was allowed and predicting no change gives 0.44. That supports a large change's direction, and not its size. The other quantities are unchecked. No measured shift was compared for Ca. Measured with Gd alone, in other stacks: about −0.35 V from a cap of unknown dose, though +0.11 V without the gate's silicon overlayer (Caraveo-Frescas et al., Applied Physics Letters, 2012).", "limits": "There is no silicon channel, gate metal or fixed charge, and the layer was put at the interface by hand. The potentials have no explicit long-range electrostatics. PET-MAD's energies favour large dipoles more than r²SCAN's do, so it probably exaggerates differences between layers. The slab's free faces can set its gap. The melt's height is fixed by an assumed volume for each oxide, which the added thickness mostly repeats.", "note": "This is one small glass. Its step scatters from glass to glass by 0.6 to 1.2 V, depending on the layer, so only the mean of many is a prediction. A state's shares are of its weight inside VASP's PAW spheres, and another division would give other shares.", "zero_of_the_shifts": "The blank only adds HfO₂ to HfO₂, which should shift nothing, yet its vacuum step lies 0.26 ± 0.05 V from that of the stack with no layer, for an unknown cause. So the zero of these shifts is unsure by about that much, and those from the blank were mostly more negative than the measured ones.", "threshold_shift_of_all_cells_V": {"mean": -0.67, "standard_error": 0.079, "cells": 127, "mean_from_the_stack_with_no_layer": -0.409}, "r2SCAN": {"vacuum_step_hafnia_less_silica_eV": -0.886, "slab_gap_eV": 4.089, "highest_filled_state_shares": {"O": 0.91, "Si": 0.0, "Hf": 0.07, "Gd": 0.02, "Ca": 0.0}, "lowest_empty_state_shares": {"O": 0.16, "Si": 0.0, "Hf": 0.72, "Gd": 0.11, "Ca": 0.0}, "threshold_shift_V": -0.112, "largest_force_left_eV_per_angstrom": 0.145, "dopants": {"Ca": {"effective_coordination_number": 4.78, "oxygen_bond_angstrom": 2.335, "share_of_its_oxygens_on_Si": 0.91, "share_of_its_oxygens_on_Hf": 0.09}, "Gd": {"effective_coordination_number": 4.92, "oxygen_bond_angstrom": 2.256, "share_of_its_oxygens_on_Si": 0.52, "share_of_its_oxygens_on_Hf": 0.56}}, "Si_O_Si_bridges": 41, "oxygens_on_one_Si": 14, "O_O_bonds": 0}, "structure_from_the_learned_potentials": {"cell_angstrom": [10.5, 10.5, 29.0], "elements": "O O Si Si Si Si O Si O O O Si O O O O O O O O Si Si Si Si O O O O O O O Si O O O O O O Si O Si O O O Si Si Si Si O O Si Si Si O O O Si O O O O O O Si Si Si O O O O O O Hf O O O Hf O Hf O O Hf Hf O Hf O O O O Hf O Hf Hf O O O O O O O O O O O O O O O O Hf O O Hf Hf O Hf O O O O Hf Hf Hf O Hf Hf Hf Hf O O O O O O Hf O O O O Hf Hf O O Hf Gd O Gd O O O Gd Ca O Gd O Gd O O O O Ca Gd O", "tags": "0100001111100111010100100100001000100110110110111110111110110001001100001121112222212221222111221122212121111112122221121212122112112221121121211111111111111111111", "positions_angstrom": [[1.488, 1.186, 6.896], [4.478, 9.792, 10.374], [5.208, 3.607, 6.24], [2.001, 6.512, 8.461], [0.108, 1.765, 7.59], [2.524, 10.424, 6.67], [9.293, 4.143, 9.136], [7.633, 5.03, 12.839], [7.797, 1.46, 13.455], [9.186, 8.294, 10.599], [5.494, 8.095, 19.465], [10.142, 4.735, 7.89], [2.964, 9.984, 8.188], [1.976, 9.284, 14.305], [7.983, 10.397, 11.259], [10.014, 10.431, 13.088], [0.076, 7.246, 5.096], [8.59, 2.488, 15.866], [6.92, 10.474, 6.108], [3.218, 6.828, 14.366], [5.449, 0.636, 6.442], [6.545, 5.991, 6.381], [8.426, 0.087, 12.853], [3.738, 6.014, 6.105], [5.057, 3.62, 7.856], [6.771, 3.724, 9.647], [7.717, 6.801, 5.625], [5.443, 2.107, 5.763], [2.614, 6.814, 5.272], [1.752, 9.341, 5.738], [2.178, 7.117, 9.956], [5.653, 4.68, 8.919], [9.348, 0.839, 7.081], [1.266, 7.563, 7.464], [7.879, 9.355, 13.939], [9.539, 5.99, 7.069], [3.376, 6.123, 7.69], [8.631, 6.422, 12.72], [8.116, 4.393, 10.175], [9.103, 8.836, 6.211], [2.544, 7.984, 13.543], [0.597, 1.589, 9.204], [10.342, 3.314, 7.11], [7.468, 4.08, 14.148], [7.454, 2.497, 14.714], [9.23, 7.217, 6.025], [3.466, 9.967, 11.637], [6.868, 8.553, 15.032], [4.648, 5.1, 10.084], [7.945, 6.014, 10.244], [1.846, 1.413, 10.272], [4.172, 0.146, 9.067], [1.48, 6.47, 11.328], [3.386, 1.53, 9.619], [6.394, 9.549, 16.277], [10.479, 6.052, 10.924], [9.051, 6.782, 11.135], [7.96, 9.428, 8.305], [1.866, 2.42, 11.532], [6.584, 8.365, 10.263], [6.523, 4.466, 5.814], [3.907, 4.44, 5.677], [3.986, 0.092, 5.922], [7.88, 9.198, 10.038], [1.427, 7.761, 5.848], [8.323, 10.082, 6.879], [8.288, 3.997, 11.735], [1.969, 10.419, 11.069], [5.176, 6.732, 5.914], [1.083, 5.178, 8.5], [6.45, 5.825, 8.032], [5.37, 0.556, 8.061], [6.021, 9.765, 18.414], [3.922, 5.62, 18.258], [7.498, 4.283, 22.082], [7.391, 7.093, 15.502], [4.006, 1.682, 19.626], [5.752, 5.577, 20.196], [7.498, 8.064, 23.461], [0.503, 6.817, 21.879], [3.998, 4.289, 22.091], [5.749, 5.4, 22.365], [3.996, 8.067, 23.466], [7.801, 8.369, 18.518], [5.748, 0.156, 22.373], [0.498, 4.288, 22.091], [9.248, 1.518, 23.853], [2.12, 4.116, 16.293], [2.247, 1.523, 23.861], [3.998, 2.819, 23.485], [5.748, 1.52, 23.851], [7.62, 1.792, 19.867], [7.379, 6.842, 19.728], [2.505, 8.02, 19.432], [2.248, 9.215, 23.898], [2.248, 3.968, 23.904], [5.893, 2.888, 19.472], [9.129, 2.997, 19.861], [9.244, 3.963, 23.903], [0.501, 9.542, 22.081], [3.99, 1.57, 21.898], [2.356, 0.404, 20.191], [2.246, 6.773, 23.844], [0.487, 0.737, 18.055], [7.496, 1.565, 21.896], [4.066, 3.975, 13.878], [9.218, 6.184, 20.22], [4.193, 0.162, 18.13], [5.348, 4.526, 16.256], [5.598, 4.479, 18.234], [0.135, 8.718, 18.999], [3.986, 6.818, 21.88], [9.054, 6.535, 16.889], [0.5, 8.065, 23.466], [5.75, 9.211, 23.893], [2.248, 0.161, 22.378], [7.498, 9.538, 22.074], [0.406, 6.012, 18.013], [0.417, 3.285, 18.034], [3.996, 9.542, 22.081], [0.577, 6.983, 19.726], [0.498, 2.818, 23.485], [2.121, 4.336, 18.347], [9.249, 6.768, 23.833], [0.338, 1.939, 19.686], [9.248, 5.399, 22.365], [2.248, 5.405, 22.37], [3.967, 6.837, 19.831], [5.749, 0.377, 20.224], [5.751, 3.965, 23.903], [7.398, 5.628, 18.076], [2.245, 2.889, 19.807], [5.746, 6.771, 23.831], [0.5, 1.57, 21.898], [7.498, 2.816, 23.481], [2.174, 5.581, 20.203], [9.259, 0.442, 20.23], [9.247, 9.208, 23.891], [0.635, 2.504, 14.548], [10.422, 3.438, 16.046], [9.25, 0.155, 22.374], [7.448, 0.664, 18.209], [7.496, 6.812, 21.877], [3.797, 3.184, 15.693], [1.509, 0.959, 13.527], [1.231, 7.486, 12.612], [9.263, 9.904, 17.886], [9.709, 8.307, 16.307], [6.142, 5.641, 12.607], [3.168, 1.329, 15.294], [5.174, 5.977, 14.599], [5.118, 7.117, 11.049], [3.514, 8.463, 12.256], [4.83, 0.144, 14.772], [3.906, 3.029, 17.93], [3.697, 3.741, 11.767], [5.468, 8.374, 14.247], [9.721, 5.254, 15.634], [2.479, 5.364, 11.823], [5.938, 2.015, 15.156], [10.062, 8.322, 14.091], [2.06, 9.806, 18.382], [3.897, 0.541, 12.743]]}, "structure_after_r2SCAN": {"cell_angstrom": [10.5, 10.5, 29.0], "elements": "O O Si Si Si Si O Si O O O Si O O O O O O O O Si Si Si Si O O O O O O O Si O O O O O O Si O Si O O O Si Si Si Si O O Si Si Si O O O Si O O O O O O Si Si Si O O O O O O Hf O O O Hf O Hf O O Hf Hf O Hf O O O O Hf O Hf Hf O O O O O O O O O O O O O O O O Hf O O Hf Hf O Hf O O O O Hf Hf Hf O Hf Hf Hf Hf O O O O O O Hf O O O O Hf Hf O O Hf Gd O Gd O O O Gd Ca O Gd O Gd O O O O Ca Gd O", "tags": "0100001111100111010100100100001000100110110110111110111110110001001100001121112222212221222111221122212121111112122221121212122112112221121121211111111111111111111", "positions_angstrom": [[1.488, 1.186, 6.896], [4.423, 9.837, 10.412], [5.208, 3.607, 6.24], [2.001, 6.512, 8.461], [0.108, 1.765, 7.59], [2.524, 10.424, 6.67], [9.291, 4.147, 9.134], [7.53, 5.264, 12.75], [7.484, 1.708, 13.219], [9.112, 8.467, 10.628], [5.13, 8.65, 18.97], [10.142, 4.735, 7.89], [2.964, 9.984, 8.188], [1.73, 9.533, 14.213], [7.818, 10.619, 11.035], [9.778, 10.762, 12.914], [0.076, 7.246, 5.096], [8.446, 2.614, 15.594], [6.92, 10.474, 6.108], [3.009, 7.107, 14.465], [5.449, 0.636, 6.442], [6.545, 5.991, 6.381], [8.192, 0.365, 12.633], [3.738, 6.014, 6.105], [5.057, 3.62, 7.856], [6.77, 3.775, 9.684], [7.717, 6.801, 5.625], [5.443, 2.107, 5.763], [2.614, 6.814, 5.272], [1.752, 9.341, 5.738], [2.196, 7.181, 9.93], [5.653, 4.68, 8.919], [9.348, 0.839, 7.081], [1.266, 7.563, 7.464], [7.652, 9.585, 13.612], [9.539, 5.99, 7.069], [3.376, 6.123, 7.69], [8.569, 6.612, 12.619], [8.123, 4.488, 10.153], [9.103, 8.836, 6.211], [2.354, 8.198, 13.553], [0.557, 1.601, 9.178], [10.342, 3.314, 7.11], [7.246, 4.315, 14.035], [7.23, 2.72, 14.523], [9.23, 7.217, 6.025], [3.384, 10.1, 11.654], [6.686, 8.901, 14.794], [4.602, 5.151, 10.015], [7.979, 6.113, 10.101], [1.828, 1.471, 10.196], [4.172, 0.146, 9.067], [1.432, 6.586, 11.308], [3.372, 1.55, 9.562], [6.429, 9.97, 16.035], [10.447, 6.212, 10.818], [9.01, 6.918, 11.04], [7.96, 9.428, 8.305], [1.805, 2.548, 11.388], [6.525, 8.419, 10.208], [6.523, 4.466, 5.814], [3.907, 4.44, 5.677], [3.986, 0.092, 5.922], [7.792, 9.299, 9.986], [1.427, 7.761, 5.848], [8.323, 10.082, 6.879], [8.27, 4.194, 11.731], [1.898, 10.514, 11.028], [5.176, 6.732, 5.914], [1.083, 5.178, 8.5], [6.45, 5.825, 8.032], [5.37, 0.556, 8.061], [5.759, 10.373, 18.114], [3.586, 6.19, 17.847], [7.148, 4.932, 21.634], [7.119, 7.388, 15.198], [3.654, 2.263, 19.242], [5.389, 6.223, 19.799], [7.149, 8.713, 23.012], [0.153, 7.466, 21.431], [3.648, 4.938, 21.643], [5.399, 6.049, 21.917], [3.647, 8.716, 23.018], [7.507, 9.15, 18.407], [5.399, 0.805, 21.925], [0.148, 4.937, 21.643], [8.898, 2.167, 23.405], [1.812, 4.509, 15.965], [1.897, 2.172, 23.412], [3.648, 3.468, 23.036], [5.399, 2.169, 23.403], [7.317, 2.444, 19.451], [7.038, 7.496, 19.331], [2.158, 8.667, 18.995], [1.899, 9.864, 23.449], [1.898, 4.617, 23.456], [5.559, 3.499, 19.196], [8.804, 3.645, 19.46], [8.895, 4.612, 23.454], [0.151, 10.191, 21.633], [3.641, 2.219, 21.45], [2.029, 1.01, 19.688], [1.897, 7.422, 23.396], [0.127, 1.4, 17.543], [7.147, 2.214, 21.448], [3.958, 4.271, 13.715], [8.897, 6.851, 19.751], [3.967, 0.71, 17.594], [5.136, 4.873, 16.024], [5.273, 5.057, 17.967], [-0.185, 9.342, 18.429], [3.636, 7.467, 21.432], [8.806, 6.866, 16.578], [0.15, 8.714, 23.017], [5.4, 9.86, 23.444], [1.898, 0.81, 21.93], [7.148, 10.187, 21.626], [0.17, 6.582, 17.637], [0.062, 3.929, 17.713], [3.647, 10.192, 21.633], [0.258, 7.67, 19.293], [0.148, 3.467, 23.037], [1.762, 4.945, 17.994], [8.9, 7.417, 23.385], [-0.011, 2.54, 19.26], [8.898, 6.048, 21.917], [1.898, 6.054, 21.921], [3.598, 7.455, 19.386], [5.376, 0.975, 19.818], [5.402, 4.614, 23.455], [7.074, 6.231, 17.731], [1.891, 3.508, 19.444], [5.397, 7.42, 23.383], [0.15, 2.219, 21.45], [7.148, 3.465, 23.033], [1.832, 6.231, 19.788], [8.94, 1.101, 19.808], [8.897, 9.858, 23.442], [0.384, 2.958, 14.126], [10.196, 3.755, 15.71], [8.9, 0.804, 21.926], [7.104, 1.331, 17.824], [7.147, 7.461, 21.429], [3.507, 3.58, 15.504], [1.284, 1.265, 13.352], [1.12, 7.621, 12.558], [8.869, 10.518, 17.268], [9.312, 8.651, 15.931], [6.075, 5.908, 12.417], [2.823, 1.745, 15.116], [5.037, 6.314, 14.4], [4.898, 7.272, 10.863], [3.368, 8.605, 12.277], [4.561, 0.474, 14.807], [3.593, 3.586, 17.651], [3.67, 3.822, 11.651], [5.2, 8.788, 14.172], [9.417, 5.535, 15.354], [2.423, 5.481, 11.804], [5.724, 2.309, 15.013], [9.83, 8.585, 13.76], [1.737, 10.423, 17.799], [3.791, 0.754, 12.679]]}, "run_times": ["melt and quench of 2 cells with the learned potential PET-MAD, 64 runs (163 atoms): 2,271 to 5,568 s each on 4 vCPUs (AMD EPYC, Intel Xeon).", "r²SCAN relaxation in VASP, 127 runs (163 atoms): 936 to 10,244 s each on 16 vCPUs (AMD EPYC, Intel Xeon).", "HSE06 single point in VASP, 4 runs (163 atoms): 1,462 to 2,427 s each on 16 vCPUs (AMD EPYC, Intel Xeon)."]}